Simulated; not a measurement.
{"formula": "Mg2TeS", "space_group": "I-42d", "property": "shifts of the vibrations at Γ with pressure", "method": {"name": "harmonic modes at Γ, from force constants by displacements in r²SCAN+rVV10, in cells with 2% less and more volume, with the shape and atoms relaxed", "program": "The DFT code, with our own scripts for the modes and their slopes", "known_error": "In our tests on 14 insulators without moments, half of 62 measured slopes, all under 10 cm⁻¹ per GPa, were met within 0.4, and nine in ten within 1.1."}, "notes": ["A Grüneisen parameter is −d ln ν/d ln V, and a slope is that times the frequency over the bulk modulus, both at zero pressure and 0 K.", "In our tests, two codes' Grüneisen parameters differed by up to 0.15 for lines above 170 cm⁻¹, and mostly by up to 0.4 for those from 90 to 150, and none under 90 was compared. For a line near 90 cm⁻¹ that pressure softens fast, they were −5.9 and −4.4.", "Polar modes are taken at their transverse frequencies.", "The values leave out spin–orbit coupling.", "The remaining notes are on the crystal's structure and ground state.", "The gap in r²SCAN+rVV10 is typically 20 to 30% too narrow, by our tests.", "With spin–orbit coupling a gap in r²SCAN+rVV10 is usually too narrow, so it needn't be nearer the real one than the gap without."], "caution": "The crystal's structure or ground state is in some doubt; see the notes after the results.", "values": {"highest_mode_slope_cm-1_per_GPa": 13.7, "highest_mode_gruneisen_parameter": 1.99, "least_gruneisen_parameter_of_modes_from_50_cm-1": -1.5, "modes": [{"frequency_cm-1": 70, "symmetry": "E", "allowed_in": "Raman and infrared", "gruneisen_parameter": -1.5, "slope_cm-1_per_GPa": -2.2, "kinetic_energy_and_motion": "Te 77%, Mg 20%"}, {"frequency_cm-1": 92, "symmetry": "B1", "allowed_in": "Raman", "gruneisen_parameter": -0.2, "slope_cm-1_per_GPa": -0.4, "kinetic_energy_and_motion": "Te 86%"}, {"frequency_cm-1": 117, "symmetry": "B2", "allowed_in": "Raman and infrared", "gruneisen_parameter": -0.4, "slope_cm-1_per_GPa": -1.0, "kinetic_energy_and_motion": "S 37%, Mg 34%, Te 28%"}, {"frequency_cm-1": 123, "symmetry": "E", "allowed_in": "Raman and infrared", "gruneisen_parameter": -0.7, "slope_cm-1_per_GPa": -1.8, "kinetic_energy_and_motion": "Mg 43%, S 42%"}, {"frequency_cm-1": 190, "symmetry": "E", "allowed_in": "Raman and infrared", "gruneisen_parameter": 0.99, "slope_cm-1_per_GPa": 3.8, "kinetic_energy_and_motion": "S 42%, Mg 32%, Te 26%"}, {"frequency_cm-1": 217, "symmetry": "B1", "allowed_in": "Raman", "gruneisen_parameter": 0.73, "slope_cm-1_per_GPa": 3.2, "kinetic_energy_and_motion": "Mg 46%, S 40%"}, {"frequency_cm-1": 234, "symmetry": "E", "allowed_in": "Raman and infrared", "gruneisen_parameter": 1.59, "slope_cm-1_per_GPa": 7.7, "kinetic_energy_and_motion": "Mg 80%, Te 20%"}, {"frequency_cm-1": 249, "symmetry": "B2", "allowed_in": "Raman and infrared", "gruneisen_parameter": 1.26, "slope_cm-1_per_GPa": 6.4, "kinetic_energy_and_motion": "Mg 89%"}, {"frequency_cm-1": 277, "symmetry": "A2", "allowed_in": "neither Raman nor infrared", "gruneisen_parameter": 0.9, "slope_cm-1_per_GPa": 5.1, "kinetic_energy_and_motion": "Mg 100%"}, {"frequency_cm-1": 278, "symmetry": "A1", "allowed_in": "Raman", "gruneisen_parameter": 1.12, "slope_cm-1_per_GPa": 6.4, "kinetic_energy_and_motion": "Mg 100%"}, {"frequency_cm-1": 295, "symmetry": "E", "allowed_in": "Raman and infrared", "gruneisen_parameter": 1.7, "slope_cm-1_per_GPa": 10.3, "kinetic_energy_and_motion": "S 50%, Mg 49%; stretches Mg–S"}, {"frequency_cm-1": 302, "symmetry": "B1", "allowed_in": "Raman", "gruneisen_parameter": 1.9, "slope_cm-1_per_GPa": 11.8, "kinetic_energy_and_motion": "S 57%, Mg 43%; stretches Mg–S"}, {"frequency_cm-1": 327, "symmetry": "A2", "allowed_in": "neither Raman nor infrared", "gruneisen_parameter": 1.22, "slope_cm-1_per_GPa": 8.2, "kinetic_energy_and_motion": "Mg 100%; stretches Mg–S"}, {"frequency_cm-1": 330, "symmetry": "E", "allowed_in": "Raman and infrared", "gruneisen_parameter": 1.93, "slope_cm-1_per_GPa": 13.1, "kinetic_energy_and_motion": "Mg 52%, S 48%; stretches Mg–S"}, {"frequency_cm-1": 336, "symmetry": "B2", "allowed_in": "Raman and infrared", "gruneisen_parameter": 1.99, "slope_cm-1_per_GPa": 13.7, "kinetic_energy_and_motion": "Mg 53%, S 47%; stretches Mg–S"}], "bulk_modulus_GPa": 49, "percent_change_of_axes_for_1_percent_of_volume": {"a": 0.34, "c": 0.32}}, "structure": {"cell": {"a": 6.052, "c": 11.97}, "sites": [["Mg", "8d", 0.2935, 0.25, 0.125], ["Te", "4a", 0, 0, 0], ["S", "4b", 0, 0, 0.5]], "relaxed_in": "r²SCAN+rVV10", "starting_structure": "a calculated one from the Alexandria database"}, "ground_state": {"method": "r²SCAN+rVV10", "program": "dft", "energy_above_hull_meV_per_atom": 55, "magnetic_order": "none"}, "notes_on_the_results": {"notes": ["A separate calculation of its harmonic spectrum, by frozen waves, found no imaginary mode at its own wavevectors.", "The remaining notes are on the crystal's structure and ground state.", "Learned potentials relaxed some other structures of this formula and put them higher, and DFT didn't calculate them, so one may still be lower."]}, "run_times": {"this_property": ["r²SCAN+rVV10 relaxation in a fixed cell, 5 runs (8 atoms, 200 k-points): from 6 s (2 steps) to 9 s (1 step) on 16 vCPUs (AMD EPYC), summing to 36 s.", "r²SCAN+rVV10 finite-difference Γ-point phonons with their ground state, 3 runs (8 atoms, 75 k-points): 20 to 49 s each on 16 vCPUs, summing to 91 s.", "Together these used 34 vCPU-minutes."]}}